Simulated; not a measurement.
{"formula": "NiCo3O8", "space_group": "R-3m", "property": "lattice thermal conductivity", "of": {"temperature_K": 300}, "method": {"name": "the phonons' Boltzmann equation with three-phonon, four-phonon and isotope scattering but none by spins, and wave-like tunnelling between branches, on forces from r²SCAN+U+rVV10", "program": "The DFT code, phono3py 4.13 and FourPhonon 1.3, with our own scripts for the force constants", "known_error": "In our test of r²SCAN+rVV10 near 300 K on 14 crystals of layers or chains, and none of molecules, it was typically a factor of 1.4 from the measured value, and mostly too high. None of those was a metal or a magnet, or held hydrogen."}, "notes": ["The conductivity is a mean over directions, for the perfect lattice as it is at 0 K, whether or not that survives to this temperature.", "The force constants were fitted to the forces in 46 randomly displaced supercells, with Born charges found by perturbation theory with PBEsol+U, on the crystal as relaxed in that, with a U of 3.32 eV on Co and 6.2 eV on Ni.", "Across weak bonds the value is the least sure: in three layered crystals, other random supercells moved it by 11 to 24%, and the ratio of the best direction to the worst by up to 37%.", "The strongest bonds set the cubic forces' share, which says little of a loosely held atom.", "The carriers' medians are weighted by the heat that each mode carries, and that of the free path needn't be the product of the other two. These medians follow whichever modes still carry the heat, so more scattering can raise them.", "The carriers' speed along a direction is only its part that way, and the figures that name no direction are of the mean.", "Branches are counted from the lowest at each wavevector.", "The phonons' mesh has 729 wavevectors, and a listed mode's share of the heat is that of all its equivalent wavevectors together. The modes nearest Γ also stand for the longer waves that the mesh misses, so their shares, and those of the lowest frequencies, depend on the mesh.", "Tunnelling between branches is in the conductivity, and is left out of the shares of the heat and of the medians.", "The grains' walls are taken to scatter every phonon. The values by axis within one grain include tunnelling.", "The crystal is taken as perfectly ordered, and any mixing of its elements on one kind of site, as in a solid solution, would usually lower the conductivity, and greatly if their masses differ widely.", "An element's sites are numbered in the order in which the structure lists them.", "The heat capacity and the diffusivity too are the vibrations' alone.", "Wavevectors q are in the reciprocal axes of the conventional cell.", "The remaining notes are on the crystal's structure and ground state.", "In our tests on oxides, the gap in r²SCAN with a U missed measured ones by 0.5 eV on average, and was about as often too wide as too narrow.", "r²SCAN+U+rVV10 can choose the wrong magnetic order, or give one to a crystal that really has none."], "caution": "The crystal's structure or ground state is in some doubt; see the notes after the results.", "structure": {"cell": {"a": 5.595, "c": 13.104}, "sites": [["Ni", "3a", 0, 0, 0], ["Co", "9e", 0.5, 0, 0], ["O", "6c", 0, 0, 0.2627], ["O", "18h", 0.1657, 0.8343, 0.0712]], "relaxed_in": "r²SCAN+U+rVV10 (U = 2.4 eV on Ni and 2.3 eV on Co)", "starting_structure": "a calculated one from the Materials Project"}, "values": {"conductivity_W_per_m_K": 140, "conductivity_by_axis_W_per_m_K": {"a": 210, "b": 210, "c": 6.1}, "isotopically_pure_conductivity_W_per_m_K": 150, "conductivity_in_100_nm_grains_W_per_m_K": 57, "conductivity_by_axis_within_one_100_nm_grain_W_per_m_K": {"a": 85, "b": 85, "c": 2.6}, "frequency_below_which_heat_is_carried_in_100_nm_grains_cm-1": {"50%": 178, "90%": 364}, "percent_of_heat_by_the_lowest_three_branches_in_100_nm_grains": 49, "lattice_thermal_diffusivity_mm2_per_s": 52, "isochoric_heat_capacity_MJ_per_m3_K": 2.79, "heat_carriers": {"median_free_path_nm": 150, "median_speed_km_per_s": 5.1, "median_lifetime_ps": 25, "percent_of_heat_capacity_that_carries_half_the_heat": 4.6}, "heat_carriers_along_the_best_direction": {"median_speed_km_per_s": 4.3, "median_lifetime_ps": 25, "percent_of_heat_capacity_that_carries_half_the_heat": 2.7}, "heat_carriers_along_the_worst_direction": {"median_speed_km_per_s": 1.5, "median_lifetime_ps": 37, "percent_of_heat_capacity_that_carries_half_the_heat": 0.39}, "frequency_below_which_heat_is_carried_cm-1": {"50%": 126, "90%": 296}, "percent_of_heat_by_frequency_cm-1": {"0 to 50": 9, "50 to 100": 27, "100 to 150": 24, "150 to 200": 18, "200 to 250": 8, "250 to 300": 6, "300 to 350": 3, "350 to 400": 2, "over 400": 3}, "percent_of_heat_by_branch": {"1": 14, "2": 24, "3": 31, "4": 8, "5": 5, "6": 1, "7 to 36": 17}, "modes_that_carry_the_most_heat": [{"branch": 3, "at": "q = (1/9, 0, 0)", "equivalent_wavevectors": 6, "frequency_cm-1": 64, "speed_km_per_s": 8.3, "lifetime_ps": 140, "percent_of_heat": 3.1}, {"branch": 3, "at": "q = (1/9, 0, 1/3)", "equivalent_wavevectors": 6, "frequency_cm-1": 66, "speed_km_per_s": 8.1, "lifetime_ps": 110, "percent_of_heat": 2.5}, {"branch": 3, "at": "q = (0, 1/9, 1/3)", "equivalent_wavevectors": 6, "frequency_cm-1": 64, "speed_km_per_s": 8.1, "lifetime_ps": 110, "percent_of_heat": 2.4}, {"branch": 2, "at": "q = (1/9, 0, 0)", "equivalent_wavevectors": 6, "frequency_cm-1": 39, "speed_km_per_s": 5.1, "lifetime_ps": 210, "percent_of_heat": 1.9}, {"branch": 3, "at": "q = (1/9, 1/9, 1/3)", "equivalent_wavevectors": 12, "frequency_cm-1": 110, "speed_km_per_s": 8.0, "lifetime_ps": 48, "percent_of_heat": 1.6}, {"branch": 2, "at": "q = (0, 1/9, 1/3)", "equivalent_wavevectors": 6, "frequency_cm-1": 42, "speed_km_per_s": 5.0, "lifetime_ps": 150, "percent_of_heat": 1.4}, {"branch": 2, "at": "q = (1/9, 0, 1/3)", "equivalent_wavevectors": 6, "frequency_cm-1": 40, "speed_km_per_s": 4.9, "lifetime_ps": 160, "percent_of_heat": 1.3}, {"branch": 3, "at": "q = (1/9, 1/9, 2/3)", "equivalent_wavevectors": 12, "frequency_cm-1": 112, "speed_km_per_s": 7.8, "lifetime_ps": 39, "percent_of_heat": 1.2}], "heat_capacity_weighted_anharmonic_linewidth_percent_of_frequency": 0.25, "cubic_forces_at_classical_thermal_displacements_percent_of_harmonic": 12, "four_phonon_percent_of_heat_carrying_phonons_scattering": 3, "tunnelling_percent_of_conductivity": 1}, "ground_state": {"method": "r²SCAN+U+rVV10", "program": "dft", "energy_above_hull_meV_per_atom": 189, "magnetic_order": "antiferromagnetic"}, "notes_on_the_results": {"notes": ["The forces are those of the antiferromagnetic state that was calculated, at 0 K. Its spins or orbitals then have less symmetry than the crystal, so the fit averages the force constants over their domains, and misses the harmonic forces by 2.8%. Heat that the spins carry is left out, and so is their scattering of phonons. That scattering would lower the lattice's part, above all where the spins are disordered. In our test at 300 K, MnF₂, MnO and MnTe, and NiO and Fe₂O₃ with a U, came out at 0.7 to 1.4 times their measured conductivities, but Cr₂O₃ at 3.4 times.", "The conductivity would be 5% higher without four-phonon scattering, and 16% lower in the relaxation-time approximation.", "Our own correction for the longest sound waves, which phono3py's mesh samples poorly, gives 6% of the conductivity.", "By the fitted force constants, the lowest optical mode at Γ is 214 cm⁻¹, moving the atoms mostly along c, with 81% of its kinetic energy on Co and 19% on O (14% on O2); and the lowest mode of the waves that double the cell, at q = (0, 0, 3/2), is 36 cm⁻¹, moving the atoms mostly perpendicular to c, with 49% of its kinetic energy on Co, 35% on O (26% on O2) and 16% on Ni. Under 40 cm⁻¹ the fit can be off by tens of cm⁻¹, and can hide a weak instability. A mode can be low because its atoms are heavy, so these shares needn't show which atom is held most loosely.", "A separate calculation of its harmonic spectrum, by frozen waves, found no imaginary mode at its own wavevectors.", "The remaining notes are on the crystal's structure and ground state.", "In its magnetic order, a distortion strains the crystal by up to 0.4%, which is averaged out in the structure that is given."]}, "run_times": {"this_property": ["Drawing of randomly displaced supercells: 2 s on 4 vCPUs (AMD EPYC).", "r²SCAN+U+rVV10 single point, 50 runs (spin-polarised): from 26 s (72 atoms, 2×2×2 k-mesh) to 4.8 min (120 atoms, 18 k-points) on 16 vCPUs, summing to 74 min.", "PBEsol+U single point, 4 runs (24 atoms, spin-polarised): from 7 s (24 k-points, light settings) to 23 s (48 k-points) on 4 vCPUs (AMD EPYC), summing to 53 s.", "PBEsol+U single point (24 atoms, 192 k-points, spin-polarised): 15 s on 16 vCPUs (AMD EPYC).", "PBEsol+U search for the lowest filling of the orbitals, 2 runs (24 atoms, 15 k-points, spin-polarised, light settings): 9 to 71 s each on 4 vCPUs (AMD EPYC).", "PBEsol+U relaxation, 3 runs (24 atoms, spin-polarised): from 12 s (72 k-points, 2 steps) to 30 s (98 k-points, 11 steps) on 16 vCPUs (AMD EPYC), summing to 66 s.", "PBEsol+U single point with band energies, 3 runs (24 atoms, 160 k-points, spin-polarised): from 15 s (bands at 43 k-points) to 43 s (bands at 161 k-points) on 16 vCPUs, summing to 75 s.", "PBEsol+U DFPT permittivity and Born charges with their ground state (24 atoms, 100 k-points, further k-points of its own for the field's response, spin-polarised): 5.2 min on 16 vCPUs (Intel Xeon).", "phono3py and FourPhonon, phonon Boltzmann transport with three-phonon scattering and randomly sampled four-phonon processes, after a fit of force constants to given forces (12 atoms, 729 three-phonon q-points): 3.6 min on 16 vCPUs (AMD EPYC).", "Together these used 23 vCPU-hours."]}}